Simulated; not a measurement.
{"material": "amorphous Hf₅₉La₃₆Mg₅ oxide", "family": "amorphous high-κ oxides", "design": {"base": "Hf", "second": "Mg", "second_percent": 5, "third": "La", "third_percent": 36, "fourth": null, "fourth_percent": 0, "nitrogen": 0}, "nominal_atomic_percent": {"Hf": 21.3, "La": 13.0, "Mg": 1.81, "O": 63.9}, "method": "One cell of this glass, which learned potentials quenched from the melt and DFT then relaxed. One cell's values scatter about the glass's. Springs kept the hot anions from pairing. So fast a quench leaves more disorder than a real glass has, and the composition may really crystallise or unmix. VASP then calculated the cells in r²SCAN+rVV10 at one k-point, without spin. A cell counts as relaxed if no force is over 0.15 eV/Å. A learned potential proposes how the ions follow a strain or a field, and directions in which it slides are pinned. That can leave one cell's modulus a fifth too high. The moduli are Voigt's averages, an upper bound. Neighbours are counted within 1.32 times the cation's usual distance to its three nearest anions, and their means are over the cations. The mean bond length averages each kind of bond's median. The formation energy is from the elements' crystals and molecules, whose runs had their own cutoff and k-meshes, with no correction. The electrons' responses are plain r²SCAN's. The spectrum is of independent electrons on a finer mesh, with the empty bands raised by HSE06's shift. Tauc's line is fitted where α is 30,000 to 200,000 per cm, and no gap is given where it ends well below the cells' lowest transitions. The index is at 633 nm, from ε∞ in a finite field, with that spectrum's dispersion.", "check_against_measurements": {"summary": "Against measurements on dense films and bulk glasses of oxides and oxynitrides, this method's mean error, and its root-mean-square error in a change, were: density 1% low and 5% (45 cases); Young's modulus 18% low and 21% (29 cases); index 1% high and 3% (34 cases); dielectric constant κ 3% low and 37% (76 cases); Tauc gap 13% low and 23% (31 cases, and 1 with no value). Over amorphous materials of all sorts, they were 1% high and 2% for 50 bond lengths, and 1% high and 13% for 53 coordination numbers. No formation energy or thermal conductivity was compared.", "properties": {"density": {"bar": "met", "least_change_taken_as_resolved": "12%"}, "Young's modulus": {"bar": "missed, with an error in a change of 21% (23% among films), against a bar of 11% and 64% for predicting no change", "least_change_taken_as_resolved": "26%"}, "refractive index": {"bar": "missed, with an error in a change of 4.1% among films, against a bar of 3.5% and 19% for predicting no change", "least_change_taken_as_resolved": "7%"}, "dielectric constant κ": {"bar": "missed, with an error in a change of 37% (45% among films), against a bar of 15% and 90% for predicting no change", "least_change_taken_as_resolved": "57%"}, "Tauc gap": {"bar": "missed, with an error in a change of 23%, against a bar of 9% and 39% for predicting no change", "least_change_taken_as_resolved": "26%"}, "mean bond length": {"bar": "missed, with an error in a change of 2.7% among films, against a bar of 2% and 22% for predicting no change", "least_change_taken_as_resolved": "4%"}, "mean coordination number": {"bar": "missed, with an error in a change of 13% (15% among films), against a bar of 10% and 69% for predicting no change", "least_change_taken_as_resolved": "17%"}}}, "known_limit": "In the comparison with measurements, five of nine films with much La or Zr had a calculated κ of 1.6 to 1.8 times the measured one, though two of LaLuO₃ had a third too little. So a rise in κ that comes from adding either may not be real.", "atoms_in_the_cell": {"Hf": 21, "La": 12, "Mg": 2, "O": 62}, "density_g_per_cm3": 7.907, "youngs_modulus_gpa": 112.469, "mean_coordination": 6.457, "mean_bond_length_angstrom": 2.252, "formation_energy_ev_per_atom": -3.709, "bulk_modulus_gpa": 104.879, "shear_modulus_gpa": 42.561, "failures": [], "structure_from_the_learned_potential": {"cubic_cell_side_angstrom": 11.089, "positions_angstrom": {"Hf": [[1.277, 8.119, 3.758], [6.449, 5.412, 5.599], [2.626, 1.691, 10.292], [7.083, 8.978, 6.06], [6.944, 8.503, 10.979], [1.379, 9.769, 9.325], [10.557, 1.46, 9.664], [1.583, 0.662, 3.415], [7.358, 10.242, 3.209], [9.115, 4.065, 8.695], [8.972, 9.761, 8.823], [7.662, 6.925, 2.949], [4.124, 6.528, 3.4], [7.78, 6.786, 8.371], [7.578, 4.888, 0.484], [4.597, 10.061, 4.526], [3.435, 2.876, 2.196], [10.96, 7.008, 7.032], [10.368, 10.004, 6.06], [3.81, 5.511, 0.336], [0.974, 4.56, 4.29]], "La": [[10.91, 6.214, 0.757], [3.987, 2.649, 5.747], [5.269, 3.534, 9.048], [0.27, 2.185, 6.534], [1.713, 4.753, 8.887], [3.465, 9.576, 1.157], [6.85, 1.116, 0.33], [4.079, 7.192, 7.513], [4.909, 10.562, 8.696], [10.015, 2.916, 2.048], [7.522, 1.447, 6.493], [10.43, 9.936, 1.38]], "Mg": [[6.554, 3.609, 3.149], [9.124, 4.501, 5.43]], "O": [[9.227, 2.988, 6.911], [0.633, 1.98, 0.016], [11.029, 9.068, 7.945], [6.18, 7.754, 9.261], [5.436, 1.516, 7.37], [5.58, 4.377, 0.28], [3.458, 8.524, 3.771], [2.082, 6.317, 3.944], [7.803, 10.344, 10.367], [4.081, 7.237, 1.385], [1.487, 9.851, 2.733], [2.985, 2.755, 8.621], [7.417, 5.078, 9.516], [10.852, 5.635, 5.586], [4.53, 6.249, 5.326], [2.9, 10.796, 10.309], [8.803, 5.555, 2.056], [10.37, 10.574, 10.127], [5.428, 10.461, 2.64], [4.852, 1.457, 10.238], [8.2, 6.272, 4.731], [5.252, 4.284, 6.831], [6.474, 10.948, 4.991], [8.028, 5.156, 7.125], [3.013, 9.077, 8.395], [3.978, 5.528, 9.336], [8.722, 7.977, 9.868], [10.965, 0.852, 2.474], [0.357, 8.398, 5.462], [8.847, 8.258, 7.13], [1.849, 5.794, 10.946], [9.523, 4.428, 10.862], [1.698, 6.623, 7.527], [3.536, 4.894, 2.358], [10.892, 7.811, 2.522], [6.482, 8.425, 4.11], [5.402, 9.748, 11.008], [6.066, 5.613, 3.349], [2.844, 0.972, 1.749], [1.11, 8.858, 11.069], [9.7, 0.239, 7.461], [7.263, 10.269, 7.672], [0.426, 4.633, 2.327], [8.759, 9.864, 4.88], [2.049, 2.719, 3.644], [4.941, 2.614, 3.404], [3.26, 0.376, 4.776], [3.126, 3.396, 0.221], [6.489, 7.16, 6.803], [1.151, 0.736, 8.725], [8.274, 0.444, 2.062], [10.107, 5.924, 8.508], [8.114, 8.779, 1.942], [7.283, 3.59, 4.939], [6.846, 6.762, 0.915], [0.457, 0.203, 5.188], [5.007, 9.302, 6.372], [10.468, 3.272, 4.442], [1.9, 3.763, 6.02], [8.549, 2.173, 9.589], [11.016, 3.215, 8.686], [7.598, 3.133, 1.559]]}}, "structure_relaxed_by_dft": {"cubic_cell_side_angstrom": 11.068, "positions_angstrom": {"Hf": [[1.252, 8.1, 3.73], [6.437, 5.403, 5.592], [2.6, 1.676, 10.242], [7.074, 8.961, 6.06], [6.953, 8.496, 10.983], [1.389, 9.727, 9.313], [10.521, 1.425, 9.603], [1.568, 0.668, 3.406], [7.346, 10.223, 3.224], [9.09, 4.053, 8.681], [8.972, 9.72, 8.816], [7.675, 6.906, 2.95], [4.117, 6.533, 3.382], [7.771, 6.762, 8.366], [7.541, 4.867, 0.495], [4.581, 10.047, 4.534], [3.421, 2.867, 2.155], [10.931, 6.999, 6.997], [10.365, 10.002, 6.062], [3.786, 5.503, 0.337], [0.971, 4.554, 4.247]], "La": [[10.864, 6.251, 0.707], [4.005, 2.637, 5.729], [5.251, 3.519, 9.026], [0.325, 2.202, 6.528], [1.717, 4.745, 8.87], [3.457, 9.582, 1.164], [6.793, 1.092, 0.364], [4.078, 7.161, 7.496], [4.93, 10.519, 8.686], [9.99, 2.928, 2.021], [7.534, 1.439, 6.475], [10.387, 9.941, 1.371]], "Mg": [[6.529, 3.592, 3.154], [9.113, 4.471, 5.422]], "O": [[9.252, 2.985, 6.884], [0.605, 1.921, 0.005], [11.024, 9.048, 7.917], [6.186, 7.784, 9.246], [5.445, 1.518, 7.364], [5.546, 4.334, 0.308], [3.441, 8.527, 3.753], [2.084, 6.312, 3.917], [7.844, 10.328, 10.383], [4.075, 7.239, 1.374], [1.463, 9.838, 2.726], [2.966, 2.744, 8.559], [7.375, 5.065, 9.506], [10.836, 5.613, 5.569], [4.537, 6.27, 5.301], [2.89, 10.761, 10.285], [8.788, 5.511, 2.058], [10.398, 10.519, 10.092], [5.418, 10.453, 2.655], [4.803, 1.461, 10.23], [8.205, 6.249, 4.737], [5.211, 4.311, 6.826], [6.453, 10.923, 5.0], [7.985, 5.112, 7.124], [3.027, 9.059, 8.367], [3.98, 5.534, 9.332], [8.72, 7.939, 9.886], [10.923, 0.851, 2.476], [0.326, 8.381, 5.428], [8.836, 8.242, 7.135], [1.837, 5.785, 10.926], [9.485, 4.433, 10.832], [1.683, 6.615, 7.519], [3.55, 4.879, 2.358], [10.826, 7.799, 2.512], [6.495, 8.402, 4.105], [5.434, 9.779, 11.014], [6.073, 5.604, 3.35], [2.838, 0.955, 1.737], [1.125, 8.802, 11.053], [9.702, 0.253, 7.488], [7.264, 10.249, 7.677], [0.435, 4.655, 2.288], [8.739, 9.888, 4.899], [2.026, 2.72, 3.595], [4.92, 2.587, 3.379], [3.234, 0.375, 4.781], [3.07, 3.402, 0.188], [6.492, 7.138, 6.794], [1.166, 0.728, 8.689], [8.26, 0.445, 2.073], [10.047, 5.932, 8.482], [8.098, 8.768, 1.933], [7.24, 3.552, 4.955], [6.83, 6.743, 0.929], [0.456, 0.234, 5.187], [5.005, 9.279, 6.374], [10.446, 3.27, 4.406], [1.927, 3.77, 5.965], [8.521, 2.162, 9.56], [10.993, 3.211, 8.689], [7.577, 3.111, 1.569]]}}, "run_times": ["melt and quench on the learned potential PET-MAD-S 1.6 (with VASP's single points, to correct its pressure), 6 runs (97 to 103 atoms): 7,594 to 10,497 s each on 4 vCPUs (AMD EPYC).", "r²SCAN+rVV10 relaxation in VASP, 6 runs (97 to 103 atoms): 631 to 6,796 s each on 16 vCPUs (AMD EPYC, Intel Xeon).", "r²SCAN response to a field in VASP, 4 runs (97 to 103 atoms): 2,618 to 6,656 s each on 16 vCPUs (AMD EPYC).", "r²SCAN+rVV10 force constants in VASP, 4 runs (97 to 103 atoms): 955 to 2,442 s each on 16 vCPUs (AMD EPYC, Intel Xeon).", "r²SCAN+rVV10 elastic constants in VASP, 6 runs (97 to 103 atoms): 2,150 to 5,168 s each on 16 vCPUs (AMD EPYC).", "HSE06 levels in VASP, 4 runs (97 to 103 atoms): 310 to 640 s each on 16 vCPUs (AMD EPYC, Intel Xeon).", "r²SCAN optical spectrum in VASP, 4 runs (97 to 103 atoms): 792 to 1,689 s each on 16 vCPUs (AMD EPYC, Intel Xeon)."]}